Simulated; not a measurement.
{"formula": "Rb3FeS3", "space_group": "P2_1/c", "property": "altermagnetism and spin splitting", "method": {"name": "r²SCAN+rVV10", "program": "dft", "known_error": "Its classing of a given order agreed with a second analysis for all 137 antiferromagnets in our tests, so it is as sure as the calculated order and structure."}, "notes": ["These values belong to the calculated collinear order, which may well not be the real one, and another order would have others.", "The remaining notes are on the crystal's structure and ground state.", "Without a U, the gap in r²SCAN+rVV10 of a compound with moments on an open d shell can be several times too narrow.", "r²SCAN+rVV10 can choose the wrong magnetic order, or give one to a crystal that really has none."], "values": {"is_altermagnet": false, "largest_spin_moment_within_a_sphere_μB": 3.5, "best_other_order_less_best_altermagnet_meV_per_magnetic_atom": -147}, "structure": {"cell": {"a": 7.924, "b": 12.754, "c": 10.262, "beta": 127.07}, "sites": [["Rb", "4e", 0.1121, 0.1349, 0.4853], ["Rb", "4e", 0.1441, 0.0758, 0.8886], ["Rb", "4e", 0.3725, 0.6874, 0.578], ["Fe", "4e", 0.4379, 0.0557, 0.3491], ["S", "4e", 0.1509, 0.1602, 0.196], ["S", "4e", 0.3603, 0.6096, 0.883], ["S", "4e", 0.3815, 0.5531, 0.2553]], "relaxed_in": "r²SCAN+rVV10", "starting_structure": "a calculated one from the Materials Project"}, "ground_state": {"method": "r²SCAN+rVV10", "program": "dft", "energy_above_hull_meV_per_atom": 0, "magnetic_order": "antiferromagnetic"}, "notes_on_the_results": {"notes": ["In the calculated order, spins are opposed in all of the Fe–Fe pairs at 2.98 Å. The real crystal's pattern can be another.", "It isn't an altermagnet, since a translation takes one spin's atoms to the other's, which makes the two spins' bands the same at every k-point. Of the orders that were searched, the best altermagnet lies 147 meV per Fe higher. That compares the best order of each sort on the structure and k-points of the search's rougher runs, and so leaves out what each gains by relaxing."]}}